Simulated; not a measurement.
{"formula": "SrCu3Ru4O12", "space_group": "Im-3", "property": "shifts of the vibrations at Γ with pressure", "method": {"name": "harmonic modes at Γ, from force constants by displacements in r²SCAN, in cells with 2% less and more volume, with the shape and atoms relaxed, in the same magnetic order", "program": "The DFT code, with our own scripts for the modes and their slopes", "known_error": "In our only test on a metal, Sb, the slope was nearly twice the measured one, while in 14 insulators without moments, half of 62 measured slopes, all under 10 cm⁻¹ per GPa, were met within 0.4."}, "notes": ["A Grüneisen parameter is −d ln ν/d ln V, and a slope is that times the frequency over the bulk modulus, both at zero pressure and 0 K.", "In our tests, two codes' Grüneisen parameters differed by up to 0.15 for lines above 170 cm⁻¹, and mostly by up to 0.4 for those from 90 to 150, and none under 90 was compared. For a line near 90 cm⁻¹ that pressure softens fast, they were −5.9 and −4.4.", "In our tests on 20 non-magnetic metals in r²SCAN, 1.5 times the k-points along each axis changed the highest line's Grüneisen parameter by 3% or less in 18, and by 10 and 14% in the other two.", "The k-points can move a metal's low modes far: in our tests a denser mesh raised one by half in one metal, and made a large imaginary one real in another.", "The remaining notes are on the crystal's structure and ground state.", "Without a U, r²SCAN can turn an insulating oxide or halide with moments into a metal.", "r²SCAN can give a metal moments that are too large, or that the real one lacks, and can choose the wrong order."], "caution": "Some of these results are doubtful; see the notes after them.", "structure": {"cell": {"a": 7.443}, "sites": [["Sr", "2a", 0, 0, 0], ["Cu", "6b", 0, 0.5, 0.5], ["Ru", "8c", 0.25, 0.25, 0.25], ["O", "24g", 0, 0.1751, 0.3113]], "relaxed_in": "r²SCAN", "starting_structure": "a calculated one from the Materials Project"}, "values": {"highest_mode_slope_cm-1_per_GPa": 4.7, "highest_mode_gruneisen_parameter": 1.87, "least_gruneisen_parameter_of_modes_from_50_cm-1": -0.05, "modes": [{"frequency_cm-1": 138, "symmetry": "Tu", "allowed_in": "infrared", "gruneisen_parameter": 2.1, "slope_cm-1_per_GPa": 1.2, "kinetic_energy_and_motion": "Sr 68%, Ru 17%"}, {"frequency_cm-1": 152, "symmetry": "Tu", "allowed_in": "infrared", "gruneisen_parameter": 1.0, "slope_cm-1_per_GPa": 0.6, "kinetic_energy_and_motion": "Cu 68%, Ru 25%"}, {"frequency_cm-1": 181, "symmetry": "Tu", "allowed_in": "infrared", "gruneisen_parameter": 0.94, "slope_cm-1_per_GPa": 0.7, "kinetic_energy_and_motion": "Cu 64%, O 22%"}, {"frequency_cm-1": 185, "symmetry": "Eu", "allowed_in": "neither Raman nor infrared", "gruneisen_parameter": 0.92, "slope_cm-1_per_GPa": 0.7, "kinetic_energy_and_motion": "Ru 93%"}, {"frequency_cm-1": 185, "symmetry": "Au", "allowed_in": "neither Raman nor infrared", "gruneisen_parameter": 0.3, "slope_cm-1_per_GPa": 0.2, "kinetic_energy_and_motion": "Ru 91%"}, {"frequency_cm-1": 220, "symmetry": "Tg", "allowed_in": "Raman", "gruneisen_parameter": -0.05, "slope_cm-1_per_GPa": -0.1, "kinetic_energy_and_motion": "O 100%"}, {"frequency_cm-1": 226, "symmetry": "Tu", "allowed_in": "infrared", "gruneisen_parameter": 1.42, "slope_cm-1_per_GPa": 1.4, "kinetic_energy_and_motion": "Ru 48%, Cu 44%"}, {"frequency_cm-1": 264, "symmetry": "Tu", "allowed_in": "infrared", "gruneisen_parameter": 1.16, "slope_cm-1_per_GPa": 1.3, "kinetic_energy_and_motion": "O 57%, Ru 37%"}, {"frequency_cm-1": 291, "symmetry": "Tu", "allowed_in": "infrared", "gruneisen_parameter": 1.43, "slope_cm-1_per_GPa": 1.8, "kinetic_energy_and_motion": "Ru 50%, O 31%"}, {"frequency_cm-1": 301, "symmetry": "Eg", "allowed_in": "Raman", "gruneisen_parameter": 0.94, "slope_cm-1_per_GPa": 1.2, "kinetic_energy_and_motion": "O 100%"}, {"frequency_cm-1": 329, "symmetry": "Tu", "allowed_in": "infrared", "gruneisen_parameter": 1.47, "slope_cm-1_per_GPa": 2.1, "kinetic_energy_and_motion": "Ru 39%, Cu 34%, O 27%"}, {"frequency_cm-1": 357, "symmetry": "Tu", "allowed_in": "infrared", "gruneisen_parameter": 0.97, "slope_cm-1_per_GPa": 1.5, "kinetic_energy_and_motion": "O 64%, Cu 20%, Ru 16%"}, {"frequency_cm-1": 398, "symmetry": "Ag", "allowed_in": "Raman", "gruneisen_parameter": 0.73, "slope_cm-1_per_GPa": 1.2, "kinetic_energy_and_motion": "O 100%"}, {"frequency_cm-1": 433, "symmetry": "Tg", "allowed_in": "Raman", "gruneisen_parameter": 2.73, "slope_cm-1_per_GPa": 5.0, "kinetic_energy_and_motion": "O 100%; stretches Cu–O and Ru–O"}, {"frequency_cm-1": 467, "symmetry": "Tg", "allowed_in": "Raman", "gruneisen_parameter": 3.79, "slope_cm-1_per_GPa": 7.6, "kinetic_energy_and_motion": "O 100%; stretches Ru–O"}, {"frequency_cm-1": 477, "symmetry": "Ag", "allowed_in": "Raman", "gruneisen_parameter": 1.56, "slope_cm-1_per_GPa": 3.2, "kinetic_energy_and_motion": "O 100%; stretches Cu–O"}, {"frequency_cm-1": 526, "symmetry": "Eg", "allowed_in": "Raman", "gruneisen_parameter": 1.35, "slope_cm-1_per_GPa": 3.0, "kinetic_energy_and_motion": "O 100%; stretches Cu–O"}, {"frequency_cm-1": 534, "symmetry": "Au", "allowed_in": "neither Raman nor infrared", "gruneisen_parameter": 2.78, "slope_cm-1_per_GPa": 6.3, "kinetic_energy_and_motion": "O 91%; stretches Ru–O"}, {"frequency_cm-1": 543, "symmetry": "Tu", "allowed_in": "infrared", "gruneisen_parameter": 2.29, "slope_cm-1_per_GPa": 5.3, "kinetic_energy_and_motion": "O 86%; stretches Ru–O"}, {"frequency_cm-1": 544, "symmetry": "Eu", "allowed_in": "neither Raman nor infrared", "gruneisen_parameter": 2.66, "slope_cm-1_per_GPa": 6.2, "kinetic_energy_and_motion": "O 93%; stretches Ru–O"}, {"frequency_cm-1": 561, "symmetry": "Tu", "allowed_in": "infrared", "gruneisen_parameter": 2.17, "slope_cm-1_per_GPa": 5.2, "kinetic_energy_and_motion": "O 89%; stretches Cu–O and Ru–O"}, {"frequency_cm-1": 565, "symmetry": "Tg", "allowed_in": "Raman", "gruneisen_parameter": 2.31, "slope_cm-1_per_GPa": 5.6, "kinetic_energy_and_motion": "O 100%; stretches Ru–O"}, {"frequency_cm-1": 589, "symmetry": "Tu", "allowed_in": "infrared", "gruneisen_parameter": 1.87, "slope_cm-1_per_GPa": 4.7, "kinetic_energy_and_motion": "O 92%; stretches Cu–O and Ru–O"}], "bulk_modulus_GPa": 234}, "ground_state": {"method": "r²SCAN", "program": "dft", "energy_above_hull_meV_per_atom": 0, "magnetic_order": "ferrimagnetic"}, "notes_on_the_results": {"notes": ["If it's really a metal, free electrons largely hide the infrared lines.", "A separate calculation of its harmonic spectrum, by frozen waves, found no imaginary mode at its own wavevectors.", "The remaining notes are on the crystal's structure and ground state.", "The ground state leaves out spin–orbit coupling, which is strong on Ru, and can change or remove the moments, and with them the order and any gap."]}, "run_times": {"this_property": ["r²SCAN relaxation in a fixed cell, 3 runs (20 atoms, 8×8×8 k-mesh, spin-polarised, 3 steps): 20 to 23 s each on 16 vCPUs (AMD EPYC), summing to 65 s.", "r²SCAN finite-difference Γ-point phonons with their ground state, 3 runs (20 atoms, 8×8×8 k-mesh, spin-polarised): 16 to 17 min each on 16 vCPUs (AMD EPYC), summing to 49 min.", "Together these used 13 vCPU-hours."]}}